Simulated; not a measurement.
{"formula": "Ta3N5", "space_group": "Cmcm", "property": "a dopant's or impurity's charge states, levels and formation energy", "of": {"defect": "interstitial Zn"}, "series": ["Guests between the atoms in Ta3N5 (Cmcm)", "Zn between the atoms in different crystals"], "results": {"r²SCAN": {"method": {"name": "r²SCAN supercell at one k-point, searched from several starting structures in PBEsol, corrected for its size, and set against HSE06's band edges, with the energies of the states that are stable or nearly so from a larger supercell of 160 atoms", "program": "VASP 6.6.1 for the supercells and the alignment of the band edges, and our DFT code for the host's permittivities, gap in HSE06 and competing phases, with our own scripts for the search, the relaxations and the size correction", "known_error": "As it's run here, against 10 measured levels of interstitials (all in Si or Ge), this method was 0.08 eV off on average, or 7% of the gap (18% at worst), where guessing mid-gap is 27% off. Any that it didn't find in the gap (2) count as at its edge. That passed our mark. The tests of the method as it's run here weren't blind: the calculation, and our rules for which values count, were refined after results on those cases had been seen, though nothing was fitted to them. Formation energies were checked only for 8 interstitial 3d metals in Si, and were 0.43 eV (16%) from measured ones on average, and mostly too low.", "formation_energies": "They are VASP's, all lowered by 0.08 eV, which is our DFT code's difference from it on single points at a charge of +2, each with its own elements. That is because VASP's PAW files here are lighter."}, "values": {"host_band_gap_in_HSE06_eV": 2.27, "stable_charges": [2, 1, 0], "further_charges_may_be_stable": true, "transition_levels": [{"charges": "+2/+1", "rests_on": "a hydrogen-like model with r²SCAN's band mass", "above_valence_band_eV": 2.26, "below_conduction_band_eV": 0.01, "kind": "shallow donor"}, {"charges": "+1/0", "rests_on": "a hydrogen-like model with r²SCAN's band mass", "above_valence_band_eV": 2.27, "below_conduction_band_eV": 0.0, "kind": "shallow donor"}], "formation_energy_with_fermi_level_at_valence_band_top_eV": {"+2": -2.48, "+1": -0.22, "0": 2.04}, "formation_energy_with_fermi_level_in_mid_gap_eV": -0.21, "growth_for_these_energies": {"favours_the_defect": "most", "chemical_potentials_from_elements_at_0_K_eV": {"Zn": 0.0}, "in_equilibrium_with": ["elemental Zn"]}}, "bader_charges": {"method": "Bader's partition of r²SCAN's density in our DFT code, on VASP's structures and spins, in units of e. They are usually much smaller than formal charges.", "by_the_cell's_charge": {"+2": {"guest": 1.17, "nearest_neighbours": [{"element": "N", "count": 5, "mean_charge": -1.62, "in_the_perfect_crystal": -1.58}]}}}, "second_code": {"method": "Our DFT code repeated the stable states in r²SCAN as single points on VASP's structures and spins, with its own PAW files and its own energies of the elements. It then searched each for a lower electronic state, with the spin free and the atoms held. The structures, the band edges, any change in a larger supercell and any hydrogen-like estimate are taken from the first calculation, so those aren't checked.", "formation_energy_from_the_elements_in_mid_gap": {"VASP_eV": -0.13, "dft_eV": -0.21, "difference_as_percent": -58.3}, "search_by_charge": {"+2": "It found no state more than 0.05 eV lower."}}}, "HSE06": {"method": {"name": "HSE06 supercell at one k-point, with the atoms relaxed from where r²SCAN left them after a search in PBEsol, and corrected for its size, with r²SCAN's changes of energy in a larger supercell of 160 atoms", "program": "Our DFT code, after the semilocal runs in VASP 6.6.1, with our own scripts for the search, the relaxations and the size correction", "known_error": "As it's run here, against 9 measured levels of interstitials (all in Si or Ge), this method was 0.13 eV off on average, or 12% of the gap (28% at worst), where guessing mid-gap is 26% off. Any that it didn't find in the gap (2) count as at its edge. That missed our pass mark, since it lacked over a fifth of the levels. It gave no value for 1 more. The tests of the method as it's run here weren't blind: the calculation, and our rules for which values count, were refined after results on those cases had been seen, though nothing was fitted to them."}, "values": {"host_band_gap_eV": 2.27, "stable_charges": [2, 1, 0], "further_charges_may_be_stable": true, "transition_levels": [{"charges": "+2/+1", "rests_on": "a hydrogen-like model with r²SCAN's band mass", "above_valence_band_eV": 2.26, "below_conduction_band_eV": 0.01, "kind": "shallow donor"}, {"charges": "+1/0", "rests_on": "a hydrogen-like model with r²SCAN's band mass", "above_valence_band_eV": 2.27, "below_conduction_band_eV": 0.0, "kind": "shallow donor"}]}, "second_code": {"method": "For a random sample, VASP repeated this study in HSE06 with its own PAW files, from the same structures of r²SCAN's, which it relaxed. It shares the host's gap, the step from the supercell's k-point to the valence-band top, the permittivity and r²SCAN's changes in a larger supercell. It tried only the spins that r²SCAN had, and made no search for a lower state.", "formation_energy_from_the_elements_in_mid_gap": {"dft_eV": -0.38, "VASP_eV": -0.33, "difference_as_percent": 12.7}, "result": "Neither code has a settled deep level."}}, "DD-RSH-CAM": {"method": {"name": "DD-RSH-CAM supercell at one k-point, with the atoms relaxed from where r²SCAN left them after a search in PBEsol, and corrected for its size, with r²SCAN's changes of energy in a larger supercell of 160 atoms", "program": "Our DFT code, after the semilocal runs in VASP 6.6.1, with our own scripts for the search, the relaxations and the size correction", "known_error": "As it's run here, against 9 measured levels of interstitials (all in Si or Ge), this method was 0.23 eV off on average, or 20% of the gap (54% at worst), and mostly too high, where guessing mid-gap is 26% off. Any that it didn't find in the gap (2) count as at its edge. That missed our pass mark, since it lacked over a fifth of the levels. It gave no value for 1 more. The tests of the method as it's run here weren't blind: the calculation, and our rules for which values count, were refined after results on those cases had been seen, though nothing was fitted to them."}, "values": {"host_band_gap_eV": 2.31, "stable_charges": [2, 1, 0], "further_charges_may_be_stable": true, "transition_levels": [{"charges": "+2/+1", "rests_on": "a hydrogen-like model with r²SCAN's band mass", "above_valence_band_eV": 2.3, "below_conduction_band_eV": 0.01, "kind": "shallow donor"}, {"charges": "+1/0", "rests_on": "a hydrogen-like model with r²SCAN's band mass", "above_valence_band_eV": 2.31, "below_conduction_band_eV": 0.0, "kind": "shallow donor"}]}, "second_code": {"method": "For a random sample, VASP repeated this study in DD-RSH-CAM with its own PAW files, from the same structures of r²SCAN's, which it relaxed. It shares the host's gap, the step from the supercell's k-point to the valence-band top, the permittivity and r²SCAN's changes in a larger supercell. It tried only the spins that r²SCAN had, and made no search for a lower state.", "result": "Neither code has a settled deep level."}}}, "agreement": "The functionals r²SCAN, HSE06 and DD-RSH-CAM agree that this defect can turn positive (a donor level), and that it is stable at a charge of +2, +1 and 0. A level counts here however deep it is, and needn't dope the crystal. Further charges may be stable in each. Of the levels that can be compared, (+2/+1) differs most: r²SCAN, HSE06 and DD-RSH-CAM make it shallow by the same hydrogen-like model, and differ by under 1% of the gap. These results aren't independent: the hybrids start from r²SCAN's structures and spins, or from each other's, and try no other charge, and r²SCAN takes HSE06's band edges.", "formation_energy_from_the_elements_in_mid_gap": {"about": "The guest comes from its element at 0 K, and any atom that it replaces returns to its own, so no compound limits their chemical potentials. The Fermi level is in the middle of HSE06's gap, and each method has its own lowest charge there. The elements have r²SCAN's structures and magnetic orders in each method, but for weak moments and moves worth under 0.05 eV, and any change that r²SCAN found in a larger supercell is added in each. Unless it's noted otherwise, the r²SCAN and rev-vdW-DF2 values are VASP's, shifted by our DFT code's difference from it on single points in r²SCAN. The HSE06 value comes from the same code and supercells as its levels, with no dispersion forces. The rev-vdW-DF2 value comes from single points in VASP on r²SCAN's structures and spins, at each charge within 0.5 eV of the lowest in r²SCAN. HSE06's and rev-vdW-DF2's formation energies haven't been checked against measurements.", "r²SCAN": {"program": "VASP, shifted towards our DFT code", "charge": 2, "energy_eV": -0.21}, "HSE06": {"program": "our DFT code", "charge": 2, "energy_eV": -0.38, "by_charge_with_fermi_level_at_valence_band_top_eV": {"+2": -2.65}}, "rev-vdW-DF2": {"program": "VASP, shifted towards our DFT code", "charge": 2, "energy_eV": -0.11}, "agreement": {"on_the_sign": "they agree", "spread_eV": 0.27, "spread_as_percent_of_the_mean_size": 116}}, "explaining_quantities": {"about": "These are for the first supercell, and the charges that came out stable, except those whose energy is only an estimate. Each functional relaxes from the last one's structure, and stops once it's predicted to gain under 8 meV more (16 in r²SCAN, after its first step), so distances may be a few hundredths of an Å off its own minimum, or still the last one's. One k-point can split bonds that should be equal, by as much as 6% for a soft centre in a narrow gap, and so a splitting of that size doesn't show a real distortion. A guest's move off its site may be false too. Orbitals are Kohn–Sham ones at the supercell's one k-point, which misses the band edges, and count from that functional's own valence-band top with no correction for the cell's charge, so they aren't transition levels. The nearest atoms needn't all be bonded.", "host_band_edges_on_r²SCAN's_structure_with_the_mean_potentials_aligned": {"r²SCAN": {"valence_band_top_eV": 0.0, "conduction_band_bottom_eV": 1.58}, "HSE06": {"valence_band_top_eV": -0.42, "conduction_band_bottom_eV": 1.85}}, "host_static_permittivity_in_r²SCAN_principal_values": [33.6, 38.1, 57.0], "r²SCAN": {"moments_and_shares": "within VASP's atomic spheres", "by_charge": {"+2": {"no_atom_moved_in_this_functional": true, "nearest_atoms_Å": {"N": [2.17, 2.18, 2.18, 2.19, 2.63]}, "largest_move_of_a_host_atom_Å": 0.25, "the_cell's_moment_μB": 0, "highest_filled_orbital": {"eV": -0.27, "percent_on_the_guest": 0}, "lowest_empty_orbital": {"eV": 2.04, "percent_on_the_guest": 1}}}}, "HSE06": {"moments_and_shares": "Hirshfeld's and Voronoi's, in our DFT code", "by_charge": {"+2": {"nearest_atoms_Å": {"N": [2.18, 2.19, 2.19, 2.2, 2.62]}, "largest_move_of_a_host_atom_Å": 0.24, "the_cell's_moment_μB": 0, "highest_filled_orbital": {"eV": -0.28, "percent_on_the_guest": 0}, "lowest_empty_orbital": {"eV": 2.78, "percent_on_the_guest": 1}}}}, "DD-RSH-CAM": {"moments_and_shares": "Hirshfeld's and Voronoi's, in our DFT code", "by_charge": {"+2": {"nearest_atoms_Å": {"N": [2.19, 2.19, 2.2, 2.2, 2.61, 2.73]}, "largest_move_of_a_host_atom_Å": 0.23, "the_cell's_moment_μB": 0, "highest_filled_orbital": {"eV": -0.28, "percent_on_the_guest": 0}, "lowest_empty_orbital": {"eV": 2.82, "percent_on_the_guest": 0}}}}}, "structure": {"host": {"relaxed_in": "r²SCAN", "relaxed_by": "our DFT code", "cell": {"a": 3.872, "b": 10.262, "c": 10.298}, "sites": [["Ta", "4c", 0, 0.1966, 0.25], ["Ta", "8f", 0, 0.1334, 0.56], ["N", "4c", 0, 0.763, 0.25], ["N", "8f", 0, 0.047, 0.1187], ["N", "8f", 0, 0.3079, 0.0741]], "starting_structure": "a measured one from the Crystallography Open Database"}, "defect_in_r²SCAN": {"supercell_vectors_Å": [[0.0, -10.262, 0.0], [0.0, 0.0, 10.298], [-9.681, -5.131, 0.0]], "the_16_nearest_atoms_from_the_guest_by_charge_Å": {"+2": [["N", -1.69, 0.37, 1.31], ["N", 1.7, 0.37, 1.31], ["N", 1.7, 0.37, -1.32], ["N", -1.71, 0.37, -1.32], ["N", -0.01, 2.63, 0.0], ["N", 0.0, -2.07, -1.79], ["N", 0.0, -2.08, 1.8], ["Ta", 1.95, 1.99, 0.0], ["Ta", -1.98, 1.99, -0.01], ["Ta", -1.94, -1.5, 1.97], ["Ta", -1.94, -1.5, -1.98], ["Ta", 1.94, -1.5, 1.97], ["Ta", 1.94, -1.5, -1.98], ["N", 1.92, -2.55, 0.0], ["N", -1.93, -2.56, 0.0], ["Ta", -0.01, -3.27, 0.0]]}}}, "notes": {"on all the methods": ["Charges from +2 to 0 were calculated, in a supercell of 80 atoms whose images lie 10.3 Å apart. There, at one mean-value k-point, away from Γ, VASP relaxed 43 defect structures with PBEsol, and then, with r²SCAN, the best at each charge that the defect held. A relaxation stops, often at its first step in the second functional, once it is predicted to gain under 4 meV more in the first or 8 meV in the second (16 after its first step), and that gain is counted. One that runs out of steps may have up to 50 meV left. The size correction (after Kumagai and Oba) uses a static permittivity of 34 to 57 by axis. Of the structures in PBEsol, 24 began from random places, at charges of +2 and +1, and five of these came to no usable end. Where PBEsol left other forms near the best there, the lowest few were relaxed in r²SCAN too. Last, four in PBEsol began from the best structure of a nearby charge. That stage found no clearly lower state that is counted. Since the first supercell's size can decide between close structures, one more of them, at a charge of +2, was relaxed in r²SCAN in a larger one too. No clearly lower state came of that.", "No run was made at a negative charge, since the search stops where PBEsol shows no level of the defect's own for more electrons, so such a state isn't ruled out.", "Only its likeliest places and some random ones were calculated, so a lower one may have been missed.", "A guest that takes a host atom's site, and leaves that atom between the others, can count as this defect too, but the search often misses such forms. The values aren't compared with those of the two as separate defects, which may cost less.", "Only the nearest neighbours are listed, so longer bonds may be left out.", "Every value leaves out spin–orbit coupling, which in r²SCAN hardly changes the host's gap.", "The host was relaxed with its symmetry kept. On a coarser k-mesh that both codes took, VASP's gap with the supercell's PAW files differs from our DFT code's in HSE06 by −0.074 eV (−3.2%), and in DD-RSH-CAM by −0.147 eV (−6.4%). The conduction-band bottom is set by our DFT code's gap, so depths below it from VASP's cells would change by as much against VASP's own.", "DD-RSH-CAM's share of exact exchange comes from the electronic permittivity in r²SCAN, and wasn't made self-consistent. Fitted to the screening in the random-phase approximation on r²SCAN's bands, its inverse range is 1.43 Å⁻¹.", "The search can still miss a lower structure. In 91 settled defects of a random sample, twelve further random starting structures at each charge that they held lowered the least energy at some Fermi level by over 0.1 eV in 11, in r²SCAN's first supercell. The median of those falls was 0.4 eV (17% of the gap), and the largest 1.9 eV. Counting unstable charges too, 27 of 424 states fell by over 0.1 eV. This record's values include no such further random structures.", "To scale any error here, 0.1 eV is 4.4% of this crystal's gap in HSE06. The tests and other runs of ours that the methods' notes cite mostly used earlier builds of the programs."], "on r²SCAN": ["Aligned by the mean electrostatic potential, HSE06's valence-band top lies 0.42 eV below r²SCAN's, and its conduction-band bottom 0.26 eV above r²SCAN's, whose gap is 1.58 eV with the supercell's settings. Unless it is said below, a deep level stays put while those edges move, so its depth changes by that edge's shift.", "With r²SCAN, VASP also relaxed the states that are stable or nearly so in a larger supercell, of 160 atoms whose images lie 12.9 Å apart, and corrected them likewise. That changed their energies by −0.02 eV at +2. The results include those changes, while the structures are the first cell's. Any other charge takes the change of the nearest one that was repeated. Counting from the valence-band top, the first cell alone gave (+2/+1) shallow, about 0.014 eV from the conduction-band bottom by a hydrogen-like model; (+1/0) shallow, under 0.01 eV from the conduction-band bottom by a hydrogen-like model.", "The level (+2/+1) is shallow: no deeper state of its electron was found by a search that began in PBEsol, and a hydrogen-like model with a calculated band mass of 0.46 free-electron masses binds it by roughly 0.014 eV. The level (+1/0) is shallow: no deeper state of its electron was found by a search that began in PBEsol, and a hydrogen-like model with a calculated band mass of 0.46 free-electron masses binds it by under 0.01 eV.", "At a charge of +2, it has 5 N at 2.17 to 2.63 Å.", "At a charge of 0 it or the atoms near it can rearrange, but the best such structure that was found misses being stable by 0.71 eV where it comes nearest: it has 3 N at 2.04 to 2.24 Å.", "With the Fermi level less than 1.24 eV above the valence-band top its energy is below zero, so it would form until it had pushed the Fermi level back.", "The chemical potentials rest on energies at 0 K in r²SCAN, by our DFT code, of the elements, the host and any competing phases, each relaxed within its symmetry and searched for lower magnetic states in small cells. Those phases were picked from lists of known and predicted crystals by earlier calculations and learned potentials' estimates, so one may have been missed. Unmeasured cells that seem to be only the host with a little of the guest weren't counted."], "on HSE06": ["Our DFT code then relaxed the perfect cell and four of the defect's structures in HSE06, on the same lattice. The perfect cell's atoms moved by up to 0.01 Å, which gained 0.03 eV, and the defect's structures were given the same moves beforehand. The valence-band top and the gap of 2.27 eV are HSE06's by our DFT code for the crystal's own cell, whose atoms were relaxed likewise, but on a k-mesh and with its symmetry kept. That hardly changed the gap.", "At each structure's end our DFT code searched for a lower electronic state, with the net spin free. The atoms were held in that search, so it can miss a state that is lower only once they have moved. For the states that count it found none more than 0.03 eV lower.", "With r²SCAN, VASP also relaxed the states that are stable or nearly so in a larger supercell, of 160 atoms whose images lie 12.9 Å apart, and corrected them likewise. That changed their energies by −0.02 eV at +2. HSE06 wasn't run in that cell, and its energies at those charges are given the same changes. Any other charge takes the change of the nearest one that was repeated.", "As the Fermi level rises through the gap, the defect's charge goes from +2 to +1, then 0. (+2/+1) is shallow: no deeper state of its electron was found, and a hydrogen-like model with a calculated band mass of 0.46 free-electron masses binds it by roughly 0.014 eV. (+1/0) is shallow: no deeper state of its electron was found, and a hydrogen-like model with a calculated band mass of 0.46 free-electron masses binds it by under 0.01 eV. No negative state was found to be stable in the gap.", "Counting from the valence-band top, the study from r²SCAN's energies, in the same gap, has (+2/+1) shallow, about 0.014 eV from the conduction-band bottom by a hydrogen-like model; (+1/0) shallow, under 0.01 eV from the conduction-band bottom by a hydrogen-like model.", "At a charge of +2, it has 5 N at 2.18 to 2.62 Å.", "At a charge of 0 it can rearrange, but the best such structure that was found misses being stable by 0.47 eV where it comes nearest: it has 3 N at 2.09 to 2.24 Å.", "The defect's own relaxation in HSE06 gained 0.01 eV at +2, 0.01 eV at +1 and 0.08 eV at 0.", "These further numbers aren't settled. Another state at a charge of +1 isn't counted, since some of the charge is in a band. If it is counted, then by HSE06's own states, at +2, +1 and 0, (+2/+1) lies 0.28 eV inside the conduction band. The energy of so spread an electron depends on the cell. At its one k-point, the perfect crystal's lowest empty level lies 0.55 eV above the conduction-band bottom, and the electron gains up to 0.13 eV by exchange with itself.", "A shallow level's depth isn't the hybrid's own, since the model takes the mass and permittivity that the study in r²SCAN used."], "on DD-RSH-CAM": ["Our DFT code then relaxed the perfect cell and four of the defect's structures in DD-RSH-CAM, on the same lattice. The perfect cell's atoms moved by up to 0.01 Å, which gained 0.04 eV, and the defect's structures were given the same moves beforehand. The valence-band top and the gap of 2.31 eV are DD-RSH-CAM's by our DFT code for the crystal's own cell, whose atoms were relaxed likewise, but on a k-mesh and with its symmetry kept. That widened the gap by 0.01 eV. DD-RSH-CAM's share of exact exchange falls from 100% at short range to 11% at long range, which is the inverse of the crystal's electronic permittivity, and is half way between at 0.3 Å. Where a band edge is made of d levels whose shell isn't full, DD-RSH-CAM's gap can be far too wide: by 1 to 3 eV in the monoxides from MnO to NiO (Liu et al., 2020, J. Phys.: Condens. Matter 32, 015502). In our tests it is 0.7 eV too wide in TiO₂, whose shell is empty, and in LiCoO₂, whose cobalt has no moment, it is 6.5 eV where HSE06 gives 4.2.", "At each structure's end our DFT code searched for a lower electronic state, with the net spin free. The atoms were held in that search, so it can miss a state that is lower only once they have moved. For the states that count it found none more than 0.03 eV lower.", "With r²SCAN, VASP also relaxed the states that are stable or nearly so in a larger supercell, of 160 atoms whose images lie 12.9 Å apart, and corrected them likewise. That changed their energies by −0.02 eV at +2. DD-RSH-CAM wasn't run in that cell, and its energies at those charges are given the same changes. Any other charge takes the change of the nearest one that was repeated.", "As the Fermi level rises through the gap, the defect's charge goes from +2 to +1, then 0. (+2/+1) is shallow: no deeper state of its electron was found, and a hydrogen-like model with a calculated band mass of 0.46 free-electron masses binds it by roughly 0.014 eV. (+1/0) is shallow: no deeper state of its electron was found, and a hydrogen-like model with a calculated band mass of 0.46 free-electron masses binds it by under 0.01 eV. No negative state was found to be stable in the gap.", "Counting from the valence-band top, the study from r²SCAN's energies, in HSE06's gap of 2.3 eV, has (+2/+1) shallow, about 0.014 eV from the conduction-band bottom by a hydrogen-like model; (+1/0) shallow, under 0.01 eV from the conduction-band bottom by a hydrogen-like model.", "At a charge of +2, it has 5 N at 2.19 to 2.61 Å.", "At a charge of 0 it can rearrange, but the best such structure that was found misses being stable by 0.45 eV where it comes nearest: it has 3 N at 2.05 to 2.24 Å.", "The defect's own relaxation in DD-RSH-CAM gained 0.02 eV at +2, 0.02 eV at +1 and 0.01 eV at 0.", "These further numbers aren't settled. Another state at a charge of +1 isn't counted, since some of the charge is in a band. If it is counted, then by DD-RSH-CAM's own states, at +2, +1 and 0, (+2/+1) lies 0.21 eV inside the conduction band. The energy of so spread an electron depends on the cell. At its one k-point, the perfect crystal's lowest empty level lies 0.55 eV above the conduction-band bottom, and the electron gains up to 0.19 eV by exchange with itself.", "A shallow level's depth isn't the hybrid's own, since the model takes the mass and permittivity that the study in r²SCAN used."]}, "run_times": ["HSE06 single point, with a search for lower states, in our DFT code (80 atoms): 674 s on 8 vCPUs (AMD EPYC).", "HSE06 relaxation, with a search for lower states, in our DFT code, 5 runs (80 to 81 atoms): 453 to 2,381 s each on 8 vCPUs (AMD EPYC, Intel Xeon).", "HSE06 band edges of the host in our DFT code (16 atoms): 33 s on 16 vCPUs (AMD EPYC).", "HSE06 relaxation of the host's own cell in our DFT code (16 atoms): 104 s on 8 vCPUs (AMD EPYC).", "HSE06 band edges of the host in our DFT code (16 atoms): 78 s on 8 vCPUs (AMD EPYC).", "DD-RSH-CAM single point, with a search for lower states, in our DFT code (80 atoms): 1,794 s on 8 vCPUs (Intel Xeon).", "DD-RSH-CAM relaxation, with a search for lower states, in our DFT code, 5 runs (80 to 81 atoms): 1,071 to 3,099 s each on 8 vCPUs (AMD EPYC, Intel Xeon).", "DD-RSH-CAM band edges of the host in our DFT code (16 atoms): 43 s on 16 vCPUs (AMD EPYC).", "DD-RSH-CAM relaxation of the host's own cell in our DFT code (16 atoms): 138 s on 8 vCPUs (AMD EPYC).", "DD-RSH-CAM band edges of the host in our DFT code (16 atoms): 245 s on 8 vCPUs (Intel Xeon).", "HSE06 single point of a reference in our DFT code (2 atoms): 49 s on 8 vCPUs (AMD EPYC).", "r²SCAN single point, with a search for lower states, in our DFT code, 2 runs (80 to 81 atoms): 65 to 78 s each on 8 vCPUs (AMD EPYC).", "r²SCAN single point of a reference in our DFT code (2 atoms): 8 s on 8 vCPUs (AMD EPYC)."]}